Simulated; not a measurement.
{"formula": "CrO2", "space_group": "P4_2/mnm", "property": "the band gap in the modified Becke–Johnson potential, a semilocal stand-in for a hybrid", "method": {"name": "the mBJ potential, starting from the crystal as relaxed in r²SCAN+U (U = 1 eV on Cr)", "program": "VASP 6.6.1", "run_in": "mBJ", "in_general": "Tran and Blaha's potential (2009) is made for gaps. It is self-consistent on the ground state's structure and magnetic order, without spin–orbit coupling. In our tests against measured gaps, it erred by 0.2 eV without bias for 29 common s–p semiconductors, where r²SCAN was 0.55 too low. mBJ averaged 0.7 too low for wide-gap insulators, 0.4 for empty d shells and 1.3 for copper(I). Open d shells can be far off. VASP gives the potential and its levels, and our own scripts find the band edges.", "caveats": ["The authors of mBJ fitted its two parameters to the measured band gaps of 23 solids, and this crystal may have been among them."]}, "caution": "Some of these results are doubtful; see the notes after them.", "values": {"band_gap_in_mBJ_in_eV": 0.75, "excess_of_the_least_direct_gap_over_the_band_gap_in_mBJ_in_eV": 0.38}, "structure": {"cell": {"a": 4.41, "c": 2.925}, "sites": [["Cr", "2a", 0, 0, 0], ["O", "4f", 0.3025, 0.3025, 0]], "relaxed_in": "r²SCAN+U (U = 1 eV on Cr)", "starting_structure": "a measured one from the Crystallography Open Database"}, "notes_on_the_results": {"notes": ["Band gap in mBJ, by VASP, on the structure and in the magnetic order that r²SCAN+U gave: 0.75 eV, indirect, from Z to a point near k = (0, 0, 0.15). Both edges belong to the majority spin. The least direct gap within one spin is 1.14 eV, at Γ. It has no U, but was started by a run in r²SCAN with one, in the ground state's filling of the d orbitals, and ended with markedly different occupations. Here k is in the reciprocal axes of the conventional cell.", "The potential's strength c, which follows from the cell's mean of |∇ρ|/ρ, is 1.44. Becke and Johnson's own potential has c = 1.", "Band gap in r²SCAN+U itself, by our DFT code in the ground state: none, so it is a metal.", "Moments within atomic spheres in mBJ: Cr 1.58 μB (r²SCAN+U has 1.91), O 0.08 μB (r²SCAN+U has 0.16).", "On an open d shell mBJ can also open a false gap: it gave us 0.8 eV for CrO₂, which is a half-metal."], "on_the_method": {"caveats": ["The run that gave this gap has no U, but was started by a run in r²SCAN with one, in the ground state's filling of the d orbitals, and ended with markedly different occupations."]}}, "run_times": {"this_calculation": ["VASP, mBJ ground state and band-edge search, including its r²SCAN+U start (6 atoms, 350 k-points, spin-polarised): 2.7 min on 16 vCPUs (Intel Xeon)."]}}